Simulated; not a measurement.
{"material": "amorphous Ti₉₁Si₉ oxide", "nominal_atomic_percent": {"O": 66.67, "Si": 3.0, "Ti": 30.33}, "how_its_cells_were_made": "The learned potential PET-MAD-S 1.6 cooled 6 melts of about 99 atoms (starting temperature 2600 to 3100 K) at 58 to 69 K/ps, with its pressure corrected to DFT's, to 45% of their starting temperature, and then to 300 K in a few ps. VASP, in r²SCAN+rVV10 without spin, then relaxed each glass's atoms and volume at 0 K. Springs kept the hot anions from pairing. So fast a quench leaves more disorder than a real glass has, and the composition may really crystallise or unmix.", "cell": "Number 3 of 6. One cell's values scatter about the glass's.", "atoms_in_the_cell": {"O": 66, "Si": 3, "Ti": 30}, "structure": {"method": "A learned potential's quench, last relaxed in r²SCAN+rVV10 by our DFT code.", "cubic_cell_side_angstrom": 10.402, "positions_angstrom": {"O": [[0.59, 8.62, 7.78], [2.12, 4.08, 4.9], [1.75, 0.26, 1.74], [8.11, 1.82, 7.57], [9.08, 0.73, 4.42], [3.02, 8.15, 4.95], [6.76, 6.09, 7.29], [7.28, 9.92, 6.99], [9.46, 6.53, 7.2], [5.14, 8.42, 6.37], [0.93, 7.22, 2.02], [5.15, 6.39, 4.17], [2.47, 3.22, 2.03], [6.96, 2.65, 0.06], [2.27, 6.16, 7.73], [8.2, 4.22, 7.95], [2.99, 8.41, 2.49], [4.62, 5.33, 6.33], [4.16, 6.34, 1.1], [3.05, 4.2, 9.76], [4.11, 1.01, 3.29], [2.97, 1.29, 8.48], [9.58, 1.58, 1.8], [9.18, 6.52, 3.86], [10.28, 3.92, 3.31], [9.0, 4.08, 0.94], [4.15, 1.32, 0.43], [3.47, 9.03, 0.15], [0.55, 8.94, 3.63], [10.06, 3.26, 5.71], [8.02, 9.01, 3.09], [9.18, 6.78, 1.21], [4.71, 3.53, 3.97], [0.47, 3.99, 8.27], [10.09, 9.28, 1.19], [1.16, 1.71, 4.12], [3.01, 3.46, 7.36], [2.94, 5.91, 3.23], [5.06, 3.94, 1.09], [8.74, 0.31, 9.67], [5.74, 2.76, 6.16], [0.87, 6.81, 5.29], [9.92, 5.99, 9.5], [1.27, 7.43, 10.09], [7.47, 4.69, 5.25], [6.8, 0.35, 1.79], [0.5, 1.54, 7.84], [4.72, 6.63, 8.91], [7.54, 7.82, 5.38], [4.22, 0.86, 5.94], [7.59, 2.99, 2.99], [5.49, 1.29, 8.62], [1.24, 10.11, 9.77], [5.3, 3.79, 8.42], [6.13, 8.04, 1.33], [7.61, 7.75, 9.09], [6.7, 0.72, 4.42], [9.59, 9.2, 5.72], [5.42, 8.91, 3.44], [1.1, 5.01, 0.91], [3.21, 9.36, 7.89], [5.77, 9.4, 9.36], [6.97, 5.59, 10.13], [0.84, 2.3, 0.02], [1.71, 10.25, 6.0], [7.14, 5.42, 2.55]], "Si": [[0.8, 3.25, 4.52], [0.28, 6.4, 0.59], [6.56, 9.25, 2.36]], "Ti": [[7.82, 9.74, 5.31], [8.21, 6.08, 8.68], [5.29, 2.74, 10.09], [6.67, 4.26, 6.94], [4.13, 10.24, 9.44], [8.33, 4.76, 3.7], [1.76, 2.88, 8.79], [1.44, 10.25, 7.94], [7.11, 4.37, 1.05], [1.83, 8.88, 1.02], [0.44, 0.04, 4.65], [9.5, 8.01, 2.46], [0.73, 6.92, 8.24], [3.04, 1.48, 1.95], [5.19, 1.75, 4.55], [7.33, 0.51, 8.5], [3.61, 9.42, 6.08], [9.63, 2.91, 7.41], [3.24, 4.78, 1.14], [4.51, 7.39, 2.65], [4.36, 2.22, 7.35], [3.8, 5.29, 8.12], [8.04, 1.3, 2.88], [5.98, 7.58, 9.86], [9.54, 7.33, 5.57], [5.94, 6.97, 5.78], [0.13, 3.39, 1.42], [10.19, 0.5, 0.32], [1.82, 7.36, 3.83], [3.79, 4.86, 4.63]]}}, "density": {"method": "The volume that VASP's r²SCAN+rVV10 gave after the learned potential's quench.", "known_error": "It was 4% from the measured density (root mean square) in 45 oxide glasses and dense films.", "g_per_cm3": 3.8}, "thermal_conductivity": {"method": "Calculated by the harmonic theory of Allen and Feldman, in r²SCAN+rVV10 without spin, by our plane-wave PAW DFT code. That relaxed the cell's atoms again at its volume, to 0.003 eV/Å, and found its force constants by perturbation theory, at 500 eV and Γ. They were interpolated to 4×4×4 wavevectors, with the long-ranged forces of the Born charges. A mode's diffusivity sums its couplings to the others by the heat flux, and we gave that sum's delta function a Gaussian's standard deviation of 1.2 meV, which is four spacings of the lower half of the modes. The modes have Bose–Einstein statistics, and the structure is frozen at every temperature. Anharmonicity, the long free paths of sound waves, any electrons' heat and a film's interfaces are left out.", "known_error": "It usually reads low, and it failed its check on films. For about 55 bulk oxide glasses at room temperature, it gave a median 0.8 of the measured value, and 0.65 to 1.1 for eight in ten. About a quarter of those were measured as diffusivities, which we multiplied by our own heat capacities. For 19 oxide and nitride films the median was 0.8 too, but that range was 0.5 to 1.6, and it predicted the changes between one laboratory's films no better than assuming none. In–Zn and In–Ga–Zn oxides read 0.45 to 0.75, and no oxide of Hf or Zr could be checked. Other temperatures are nearly unchecked, and the cold values can be much lower still, as Si₃N₄'s was at 100 K.", "at_300_k_w_per_m_k": 1.16, "along_x_y_and_z_at_300_k_w_per_m_k": [1.15, 1.14, 1.19], "by_temperature_w_per_m_k": {"100 K": 0.525, "150 K": 0.767, "200 K": 0.943, "250 K": 1.07, "300 K": 1.16, "400 K": 1.28, "500 K": 1.35, "600 K": 1.39}}, "dielectric_response": {"method": "Perturbation theory in r²SCAN+rVV10 by our DFT code, on a shifted 2×2×2 mesh, with the ions' part from the harmonic modes at Γ. One soft mode can dominate that part in a cell.", "known_error": "These weren't themselves checked against measurements. In 356 oxide cells both constants were a median 2% above those of a method in VASP, whose static constant erred by about 25% against measured oxides. That one was 1.6 to 1.8 times too high for five of nine films with much La or Zr, and only 0.4 to 0.6 of the four highest measured constants, those of Nb₂O₅, SrTa₂O₆, LaLuO₃ and a bismuth borate.", "electronic_dielectric_constant": 5.3, "static_dielectric_constant": 27.3, "mean_born_charges_e": {"O": -2.59, "Si": 4.01, "Ti": 5.3}}, "run_times": ["r²SCAN+rVV10 relaxation, perturbation theory with a field and Allen–Feldman sums in our DFT code (99 atoms): 442 s on 16 vCPUs (AMD EPYC)."]}